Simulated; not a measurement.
{"fragment": "HCHO", "formula": "CH2O", "face": "Ni₂Al₃(10-11)", "about": "Part of a network of reactions for the thermal atomic layer deposition of Ni2Al3 on itself. The slab was cut from the crystal at rev-vdW-DF2's lattice (a = 4.023, c = 4.895 Å), and is 8.5 Å thick, with its lowest 56% of atoms held and Al outermost. In rev-vdW-DF2 it had the lowest surface energy of 27 endings of 9 low-index faces that aren't polar, each in its smallest cell, at chemical potentials midway between those of the film's equilibria with its two neighbouring solids. In rev-vdW-DF2's tests of this slab with Cl, CO and an adatom, a finer k-mesh than the energies' moved an energy of adsorption by up to 0.01 eV (0.9%), a wider cell (where the site was the same) by 0.01 eV (0.9%), and more held layers by 0.04 eV (2.9%), where the percentages are of those energies' mean size.", "method": "Plane-wave PAW DFT. rev-vdW-DF2 made the structures and vibrations, from starts that learned potentials proposed, and r²SCAN+rVV10, optB88-vdW and RPBE are single points on those structures. optB88-vdW is close kin to rev-vdW-DF2, so their agreement shows little, and RPBE has no dispersion, so it binds large fragments too weakly. A star marks what is adsorbed. Each fragment is alone in its cell on a clean face, where a film that grows is crowded and rough. Energies are electronic, with no zero-point energy unless they say so. The slab is Al60Ni30, with its lowest 50 atoms held, in a cell of 1.21 nm² by 25 Å, with a dipole correction. Its k-mesh is 2×2 shifted for structures and 3×3 for energies, which are extrapolated from a Gaussian smearing of 0.2 eV. Each energy had a search for lower electronic states. rev-vdW-DF2's also tested for a magnet, and the other methods have spin only where it found one. Free molecules and solids were relaxed in rev-vdW-DF2 too, in cells and meshes of their own, and each method has one cutoff for them and the slab. Atoms count as bonded within 1.22 times the sum of their covalent radii plus 0.1 Å, and hollows of different stacking aren't told apart. Wavenumbers are with the slab held still, so by the reduced mass the stretch of a bond to one of its atoms is too low, by up to about half where that atom is much the lighter.", "search": "The learned potential PET-MAD relaxed 40 starts, which were made by docking it at random sites. It then tried 16 changes to the lowest. Another learned potential relaxed 96 more starts. DFT relaxed 4 of the proposed structures.", "known_errors": ["Against 9 binding energies of H, O and small molecules on Ru, Rh and Ir, derived from measurements, the mean absolute error was 0.33 eV (29% of the mean size) in rev-vdW-DF2, 0.49 (43%) in r²SCAN+rVV10, 0.33 (29%) in optB88-vdW and 0.29 (25%) in RPBE. In rev-vdW-DF2, all of them were too strong. RPBE's error is mostly that of NH₃ and two alkanes, which it binds too weakly or not at all. In rev-vdW-DF2, 7 differences between them of over 0.2 eV (0.61 on average) were 25% off, and 100% had the right sign. So rev-vdW-DF2 missed our pass mark (0.2 eV and 25%, with differences under 50% off and 85% right in sign). Trends between faces are barely tested. No measured case had a halogen, a precursor or a large ligand, or was on Mo or a compound.", "A random 75 early fragments were searched again, about three times as hard and from another seed. In rev-vdW-DF2 that found a state over 0.1 eV lower (3% of a mean formation energy) in 6 of them, by at most 0.8 eV. The larger ones among them had had about 50 to 65 starts on PET-MAD, where later ones have 112."], "adsorption_energy_eV": {"reaction": "HCHO(g) → HCHO*", "rev-vdW-DF2": -2.61, "r²SCAN+rVV10": -2.79, "optB88-vdW": -2.69, "RPBE": -2.02, "range": "0.77 eV, 30% of their mean size (0.18 eV without RPBE)", "signs": "agree"}, "formation_energy_eV": {"reaction": "CH4(g) + H2O(g) → HCHO* + 2 H2(g)", "rev-vdW-DF2": -0.27, "r²SCAN+rVV10": -0.18, "optB88-vdW": -0.43, "RPBE": 0.35, "range": "0.78 eV, 254% of their mean size (0.25 eV without RPBE)", "signs": "differ, but only by RPBE's"}, "desorption": {"about": "Whole, by detailed balance with an ideal gas, assuming that every collision sticks with no barrier, on 15 sites a nm². It may react sooner. The adsorbate's atoms vibrate harmonically on a rigid slab, with imaginary modes and those under 50 cm⁻¹ raised to that, which understates the entropy of what is loosely bound.", "°C": [200, 300, 400], "rev-vdW-DF2_zero_point_change_on_adsorbing_eV": 0.08, "free_energy_of_adsorption_at_10_Pa_eV": {"rev-vdW-DF2": [-1.28, -1.02, -0.76], "r²SCAN+rVV10": [-1.46, -1.2, -0.94], "optB88-vdW": [-1.37, -1.1, -0.84], "RPBE": [-0.69, -0.43, -0.17]}, "log10_rate_constant_per_s": {"rev-vdW-DF2": [-9.5, -4.8, -1.6], "r²SCAN+rVV10": [-11.4, -6.4, -2.9], "optB88-vdW": [-10.4, -5.6, -2.2], "RPBE": [-3.2, 0.3, 2.8], "range": [8.2, 6.7, 5.7], "range_without_RPBE": [1.9, 1.6, 1.3]}}, "in_rev-vdW-DF2": {"bonded": "C to 1 Al; O to 2 Al", "bonds_to_the_slab_Å": {"C1–Al(s)": [2.09], "O4–Al(s)": [1.88, 1.99]}, "own_bonds_Å": {"C1–H2": 1.1, "C1–H3": 1.1, "C1–O4": 1.49}, "bader_charge_e": -1.61, "bader_charges_e": {"C1": -0.23, "H2": -0.0, "H3": 0.01, "O4": -1.39}, "work_function_eV": {"clean": 3.87, "with_it": 3.89}, "largest_move_of_a_slab_atom_Å": 0.42, "wavenumbers_cm-1": "168 239 310 403 469 596 801 1149 1161 1396 2914 2969", "poses_and_their_eV_above_it_on_the_structures_mesh": [["C to 1 Al; O to 2 Al", 0.0], ["C to 1 Al; O to 2 Al", 0.03], ["C to 1 Al; O to 1 Al", 0.12], ["C to 1 Al; O to 2 Al", 0.33]], "structure_Å": "C1 0.00 0.00 1.94; H2 0.22 0.92 2.51; H3 0.04 -0.85 2.65; O4 -1.41 0.08 1.47; Al(s) 1.17 -0.26 0.23; Al(s) -1.59 -1.16 0.07; Al(s) -2.02 1.52 0.22"}, "run_times": ["a search for a fragment's poses with the learned potential PET-MAD (94 atoms): 187 s on 16 vCPUs (AMD EPYC).", "relaxations with a learned potential, and not DFT (94 atoms): 8 s on one shared H100.", "rev-vdW-DF2 relaxation of a slab, 5 runs (90 to 94 atoms): 31 to 338 s each on 16 vCPUs (AMD EPYC, Intel Xeon).", "rev-vdW-DF2 single point on a slab, with a search for lower electronic states, 3 runs (90 to 94 atoms): 43 to 650 s each on 16 vCPUs (AMD EPYC, Intel Xeon).", "r²SCAN+rVV10 single point on a slab, with a search for lower electronic states, 2 runs (90 to 94 atoms): 135 to 343 s each on 16 vCPUs (AMD EPYC, Intel Xeon).", "optB88-vdW single point on a slab, with a search for lower electronic states, 2 runs (90 to 94 atoms): 32 to 42 s each on 16 vCPUs (AMD EPYC).", "RPBE single point on a slab, with a search for lower electronic states, 2 runs (90 to 94 atoms): 42 to 49 s each on 16 vCPUs (AMD EPYC, Intel Xeon).", "rev-vdW-DF2 force constants of an adsorbate by finite differences in the DFT code (94 atoms): 2,154 s on 16 vCPUs (Intel Xeon)."]}